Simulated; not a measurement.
{"formula": "C12H12N2O4", "space_group": "Cc", "property": "band gap", "method": {"name": "HSE06, without phonons or spin–orbit coupling, but for the values that name the coupling", "program": "dft", "known_error": "In our tests on crystals of molecules or rare-gas atoms, HSE06's gap was 2 to 4.6 eV narrower than our G₀W₀'s and 3.8 narrower than one measured band gap, though 0.3 above one edge of absorption."}, "notes": ["Coordinates of k are in the reciprocal axes of the conventional cell."], "structure": {"cell": {"a": 4.12, "b": 22.68, "c": 11.721, "beta": 97.48}, "sites": [["C", "4a", 0, 0.0608, 0], ["C", "4a", 0.0025, 0.2675, 0.3161], ["C", "4a", 0.0706, 0.157, 0.1079], ["C", "4a", 0.1458, 0.2899, 0.1284], ["C", "4a", 0.1517, 0.0979, 0.0995], ["C", "4a", 0.2179, 0.4243, 0.8799], ["C", "4a", 0.2019, 0.1891, 0.2042], ["C", "4a", 0.3645, 0.0716, 0.1876], ["C", "4a", 0.4106, 0.1631, 0.2919], ["C", "4a", 0.4088, 0.1765, 0.8339], ["C", "4a", 0.4226, 0.1334, 0.7451], ["C", "4a", 0.4941, 0.1037, 0.2835], ["H", "4a", 0.06, 0.3767, 0.0827], ["H", "4a", 0.2986, 0.4675, 0.8535], ["H", "4a", 0.2737, 0.0512, 0.8734], ["H", "4a", 0.3228, 0.1644, 0.9139], ["H", "4a", 0.3413, 0.4722, 0.5318], ["H", "4a", 0.3464, 0.4119, 0.4376], ["H", "4a", 0.4358, 0.3971, 0.9023], ["H", "4a", 0.4248, 0.0251, 0.1817], ["H", "4a", 0.4003, 0.3221, 0.5417], ["H", "4a", 0.4196, 0.0362, 0.4741], ["H", "4a", 0.4939, 0.2663, 0.8806], ["H", "4a", 0.5079, 0.1882, 0.3675], ["O", "4a", 0.0673, 0.4295, 0.9826], ["O", "4a", 0.238, 0.0303, 0.9448], ["O", "4a", 0.2634, 0.2761, 0.0416], ["O", "4a", 0.3392, 0.0811, 0.7494], ["N", "4a", 0.0427, 0.346, 0.1478], ["N", "4a", 0.1102, 0.2496, 0.2162]], "relaxed_in": "r²SCAN+rVV10", "starting_structure": "a measured one from the Crystallography Open Database"}, "values": {"band_gap_eV": 4.45, "gap_type": "indirect", "valence_top_at": "zone-boundary point k = (0, 1, 0)", "conduction_bottom_at": "zone-boundary point k = (0.5, 0.5, −0.5)", "least_direct_gap_eV": 4.52, "least_direct_gap_at": "zone-boundary point k = (0.5, 0.5, −0.5)", "band_gap_with_spin_orbit_eV": 4.45}, "ground_state": {"method": "r²SCAN+rVV10", "program": "dft", "energy_above_hull_meV_per_atom": 196, "band_gap_eV": 3.64, "magnetic_order": "none"}, "notes_on_the_results": {"notes": ["Spin–orbit coupling doesn't change the gap in r²SCAN on this structure, and so is taken not to change HSE06's.", "The remaining notes are on the crystal's structure and ground state.", "Its volume ends 6% smaller than in the measured structure from which it began. The calculation leaves out thermal and zero-point expansion."]}, "run_times": {"this_property": ["HSE06 single point with band energies (60 atoms, 10 k-points, bands at 5 k-points): 51 s on 16 vCPUs (Intel Xeon).", "r²SCAN single point, 2 runs (60 atoms): 13 s (20 k-points) and 27 s (81 k-points) on 16 vCPUs (Intel Xeon).", "r²SCAN single point with band energies, 2 runs (60 atoms, 20 k-points): 46 s (bands at 68 k-points) and 57 s (bands at 39 k-points) on 16 vCPUs (Intel Xeon).", "r²SCAN+SOC single point with band energies (60 atoms, 20 k-points, with a search for the band edges over many further k-points): 2.8 min on 16 vCPUs (Intel Xeon).", "Together these used 96 vCPU-minutes.", "Of these, the runs added for a study of the band edges with spin–orbit coupling (methods run: r²SCAN, r²SCAN+SOC) used 83 vCPU-minutes.", "A calculation may also rest on runs that weren't added for it."]}}